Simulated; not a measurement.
{"formula": "Zr3Ir2In3", "space_group": "P-62m", "property": "Mössbauer parameters", "of": {"nucleus": "193Ir"}, "method": {"name": "r²SCAN", "program": "dft", "known_error": "These runs use's own PAW data, which differ from the ground state's."}, "notes": ["Spin–orbit coupling is left out, which can move the gradients at and beside Ir and In. In our tests it moved some heavy elements' by next to nothing, and Bi's in Bi₂Se₃ by over half."], "structure": {"cell": {"a": 7.512, "c": 3.301}, "sites": [["Zr", "3f", 0.4227, 0, 0], ["Ir", "2d", "1/3", "2/3", 0.5], ["In", "3g", 0.7686, 0, 0.5]], "relaxed_in": "r²SCAN", "starting_structure": "a calculated one from the Open Quantum Materials Database"}, "values": {"sites": {"Ir": {"isomer_shift_mm_per_s": 1.61, "quadrupole_splitting_mm_per_s": 4.05, "Vzz_1e21_V_per_m2": 26.3, "asymmetry": 0, "Vzz_axis": "along c"}}}, "ground_state": {"method": "r²SCAN", "program": "dft", "energy_above_hull_meV_per_atom": 0, "magnetic_order": "none"}, "notes_on_the_results": {"notes": ["The parameters are for atoms at rest. Velocities are for the γ ray of 73 keV. The splitting has the sign of eQVzz, for the ground level's tabulated quadrupole moment Q of +751 mb (Stone, IAEA, INDC(NDS)-0833, 2021).", "By Löwdin's projections in the DFT code, Ir's d orbitals hold 8.02 electrons, and dxy + dx²−y² − (dxz + dyz)/2 − dz² is +0.06, with z along the axis of Vzz. These counts move charge from anions to cations, so they compare only between sites with like neighbours, and to about 0.03 electron. A positive imbalance makes Vzz more positive, but uneven p orbitals, which aren't counted, often outweigh it.", "The isomer shift is against Ir metal, from the density at the nucleus by a straight line that is fitted to the measured shifts of 7 sites. So few sites make the known error itself unsure, and five of them are complex ions, which we calculated in salts of our own choice."]}, "run_times": {"this_property": ["r²SCAN single point with electric field gradients (8 atoms, 3,025 k-points): 98 s on 4 vCPUs (Intel Xeon).", "r²SCAN single point with electric field gradients on a coarser k-mesh as a check (8 atoms, 1,539 k-points): 42 s on 4 vCPUs (Intel Xeon).", "r²SCAN single point (8 atoms, 735 k-points): 24 s on 4 vCPUs (AMD EPYC).", "Together these used 11 vCPU-minutes."]}}